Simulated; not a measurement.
{"formula": "Mg2GaSbN4", "space_group": "Pmn2_1", "property": "infrared spectrum", "method": {"name": "r²SCAN, from the harmonic vibrations at Γ and the Born charges", "program": "dft", "known_error": "In our tests of r²SCAN on 200 measured infrared and Raman lines of 41 crystals, half of the frequencies were within 1.6% and nine in ten within 7%, soft ones worst, but no intensity was compared with a measurement."}, "notes": ["By symmetry, the optical modes are 10A2, seen in Raman spectra alone; and 13A1 + 9B1 + 13B2, seen in both Raman and infrared spectra.", "Only a few kinds of bond are examined in naming a mode's motion, so it may also stretch others.", "The lines are at their harmonic, transverse frequencies. Stability away from Γ wasn't calculated. Intensities are areas, averaged over directions and for a mole of the formula as it's written. A relative one has the largest as 100, and is null where symmetry forbids the line. Brackets give the direction of the field that is absorbed. Only the main shares of the kinetic energy are given.", "The values leave out spin–orbit coupling.", "The remaining notes are on the crystal's structure and ground state.", "The gap in r²SCAN is typically 20 to 30% too narrow, by our tests."], "caution": "Some of these results are doubtful; see the notes after them.", "structure": {"cell": {"a": 6.55, "b": 5.872, "c": 5.34}, "sites": [["Mg", "4b", 0.2497, 0.1658, 0], ["Ga", "2a", 0, 0.3377, 0.4949], ["Sb", "2a", 0, 0.6579, 0.9945], ["N", "2a", 0, 0.3436, 0.1298], ["N", "2a", 0, 0.6499, 0.6212], ["N", "4b", 0.2482, 0.1757, 0.6063]], "relaxed_in": "r²SCAN", "starting_structure": "a calculated one from the Alexandria database"}, "values": {"infrared_active_lines": 35, "strongest_line_cm-1": 515, "its_intensity_km_per_mol": 1250, "total_intensity_km_per_mol": 6770, "highest_polar_longitudinal_frequency_cm-1": 762, "lines": [{"frequency_cm-1": 109, "symmetry": "A2", "relative_intensity": null, "raman_active": true, "kinetic_energy": "Sb 56%, Ga 33%"}, {"frequency_cm-1": 139, "symmetry": "A1 (∥ c)", "relative_intensity": 0, "raman_active": true, "kinetic_energy": "Sb 77%"}, {"frequency_cm-1": 148, "symmetry": "B2 (∥ b)", "relative_intensity": 0, "raman_active": true, "kinetic_energy": "Sb 65%, Ga 25%"}, {"frequency_cm-1": 166, "symmetry": "A1 (∥ c)", "relative_intensity": 0, "raman_active": true, "kinetic_energy": "Ga 79%"}, {"frequency_cm-1": 183, "symmetry": "A2", "relative_intensity": null, "raman_active": true, "kinetic_energy": "Mg 67%, N 32%"}, {"frequency_cm-1": 203, "symmetry": "B2 (∥ b)", "relative_intensity": 0, "raman_active": true, "kinetic_energy": "Ga 54%, Sb 19%, Mg 17%"}, {"frequency_cm-1": 216, "symmetry": "B2 (∥ b)", "relative_intensity": 0, "raman_active": true, "kinetic_energy": "Ga 58%, Sb 35%"}, {"frequency_cm-1": 219, "symmetry": "B1 (∥ a)", "relative_intensity": 2, "raman_active": true, "kinetic_energy": "Mg 53%, N 22%, Sb 17%"}, {"frequency_cm-1": 235, "symmetry": "A1 (∥ c)", "relative_intensity": 0, "raman_active": true, "kinetic_energy": "Ga 55%, Sb 37%"}, {"frequency_cm-1": 239, "symmetry": "B1 (∥ a)", "relative_intensity": 0, "raman_active": true, "kinetic_energy": "Ga 41%, Mg 30%, Sb 18%"}, {"frequency_cm-1": 240, "symmetry": "A2", "relative_intensity": null, "raman_active": true, "kinetic_energy": "Mg 75%, N 18%"}, {"frequency_cm-1": 245, "symmetry": "A2", "relative_intensity": null, "raman_active": true, "kinetic_energy": "Ga 52%, Sb 30%"}, {"frequency_cm-1": 276, "symmetry": "A1 (∥ c)", "relative_intensity": 0, "raman_active": true, "kinetic_energy": "Mg 61%"}, {"frequency_cm-1": 297, "symmetry": "B1 (∥ a)", "relative_intensity": 0, "raman_active": true, "kinetic_energy": "Mg 57%, Ga 18%"}, {"frequency_cm-1": 321, "symmetry": "B1 (∥ a)", "relative_intensity": 0, "raman_active": true, "kinetic_energy": "Mg 87%"}, {"frequency_cm-1": 321, "symmetry": "A2", "relative_intensity": null, "raman_active": true, "kinetic_energy": "Mg 86%"}, {"frequency_cm-1": 349, "symmetry": "B2 (∥ b)", "relative_intensity": 2, "raman_active": true, "kinetic_energy": "Mg 67%"}, {"frequency_cm-1": 365, "symmetry": "B2 (∥ b)", "relative_intensity": 0, "raman_active": true, "kinetic_energy": "Mg 84%"}, {"frequency_cm-1": 369, "symmetry": "A1 (∥ c)", "relative_intensity": 7, "raman_active": true, "kinetic_energy": "Mg 71%"}, {"frequency_cm-1": 377, "symmetry": "B2 (∥ b)", "relative_intensity": 0, "raman_active": true, "kinetic_energy": "Mg 72%"}, {"frequency_cm-1": 377, "symmetry": "A1 (∥ c)", "relative_intensity": 0, "raman_active": true, "kinetic_energy": "Mg 88%"}, {"frequency_cm-1": 471, "symmetry": "B1 (∥ a)", "relative_intensity": 0, "raman_active": true, "kinetic_energy": "N 96%"}, {"frequency_cm-1": 475, "symmetry": "A1 (∥ c)", "relative_intensity": 96, "raman_active": true, "kinetic_energy": "N 71%, Mg 26%"}, {"frequency_cm-1": 477, "symmetry": "A2", "relative_intensity": null, "raman_active": true, "kinetic_energy": "N 80%, Mg 18%"}, {"frequency_cm-1": 492, "symmetry": "B2 (∥ b)", "relative_intensity": 15, "raman_active": true, "kinetic_energy": "N 81%, Mg 16%"}, {"frequency_cm-1": 509, "symmetry": "A2", "relative_intensity": null, "raman_active": true, "kinetic_energy": "N 70%, Mg 30%"}, {"frequency_cm-1": 513, "symmetry": "A2", "relative_intensity": null, "raman_active": true, "kinetic_energy": "N 89%", "motion": "stretches Ga–N"}, {"frequency_cm-1": 515, "symmetry": "B1 (∥ a)", "relative_intensity": 100, "raman_active": true, "kinetic_energy": "N 69%, Mg 30%"}, {"frequency_cm-1": 536, "symmetry": "B1 (∥ a)", "relative_intensity": 21, "raman_active": true, "kinetic_energy": "N 90%", "motion": "stretches Ga–N"}, {"frequency_cm-1": 538, "symmetry": "A1 (∥ c)", "relative_intensity": 36, "raman_active": true, "kinetic_energy": "N 82%", "motion": "stretches Ga–N"}, {"frequency_cm-1": 547, "symmetry": "B2 (∥ b)", "relative_intensity": 65, "raman_active": true, "kinetic_energy": "N 85%", "motion": "stretches Ga–N"}, {"frequency_cm-1": 563, "symmetry": "B1 (∥ a)", "relative_intensity": 2, "raman_active": true, "kinetic_energy": "N 85%"}, {"frequency_cm-1": 570, "symmetry": "B2 (∥ b)", "relative_intensity": 49, "raman_active": true, "kinetic_energy": "N 86%"}, {"frequency_cm-1": 576, "symmetry": "A1 (∥ c)", "relative_intensity": 19, "raman_active": true, "kinetic_energy": "N 90%", "motion": "stretches Ga–N"}, {"frequency_cm-1": 592, "symmetry": "A2", "relative_intensity": null, "raman_active": true, "kinetic_energy": "N 88%"}, {"frequency_cm-1": 602, "symmetry": "B2 (∥ b)", "relative_intensity": 0, "raman_active": true, "kinetic_energy": "N 93%", "motion": "stretches Ga–N"}, {"frequency_cm-1": 609, "symmetry": "A1 (∥ c)", "relative_intensity": 0, "raman_active": true, "kinetic_energy": "N 95%", "motion": "stretches Ga–N"}, {"frequency_cm-1": 620, "symmetry": "B1 (∥ a)", "relative_intensity": 62, "raman_active": true, "kinetic_energy": "N 91%", "motion": "stretches Sb–N"}, {"frequency_cm-1": 625, "symmetry": "A2", "relative_intensity": null, "raman_active": true, "kinetic_energy": "N 91%", "motion": "stretches Sb–N"}, {"frequency_cm-1": 656, "symmetry": "A1 (∥ c)", "relative_intensity": 0, "raman_active": true, "kinetic_energy": "N 94%", "motion": "stretches Sb–N"}, {"frequency_cm-1": 670, "symmetry": "A1 (∥ c)", "relative_intensity": 23, "raman_active": true, "kinetic_energy": "N 96%", "motion": "stretches Sb–N"}, {"frequency_cm-1": 672, "symmetry": "B2 (∥ b)", "relative_intensity": 2, "raman_active": true, "kinetic_energy": "N 94%", "motion": "stretches Sb–N"}, {"frequency_cm-1": 697, "symmetry": "B2 (∥ b)", "relative_intensity": 12, "raman_active": true, "kinetic_energy": "N 93%", "motion": "stretches Sb–N"}, {"frequency_cm-1": 699, "symmetry": "A1 (∥ c)", "relative_intensity": 12, "raman_active": true, "kinetic_energy": "N 97%", "motion": "stretches Sb–N"}, {"frequency_cm-1": 710, "symmetry": "B2 (∥ b)", "relative_intensity": 12, "raman_active": true, "kinetic_energy": "N 96%", "motion": "stretches Sb–N"}]}, "ground_state": {"method": "r²SCAN", "program": "dft", "energy_above_hull_meV_per_atom": 3, "magnetic_order": "none"}, "notes_on_the_results": {"notes": ["The second strongest line, at 475 cm⁻¹, is 96% as strong as the strongest, so a small error could make them change places.", "The Born charges, as means over directions and each element's atoms, are 1.93 for Mg, 2.68 for Ga, 3.36 for Sb and −2.47 for N. A line's dipole needn't follow from the mean Born charges, since their principal values run from 2.01 to 3.20 for Ga and from −3.09 to −2.02 for N."]}, "run_times": {"this_property": ["r²SCAN DFPT Γ-point phonons, permittivity and Born charges with their ground state (16 atoms, 72 k-points, 336-point k-mesh for the density and further k-points of its own for the field's response): 1.8 min on 16 vCPUs (AMD EPYC)."]}}